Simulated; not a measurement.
{"formula": "MgPd5Al2", "space_group": "Pbam", "property": "plasma frequency and Fermi velocity", "method": {"name": "r²SCAN", "program": "The DFT code and BoltzTraP2 26.3.1", "known_error": "In our tests on 28 metals, its plasma frequencies missed the measured ones by 13% in the median and were mostly too high, most of all in the magnets Fe and FeSn, at 1.7 and 2.6 times the measured."}, "notes": ["BoltzTraP2 interpolated the bands from 1035 irreducible k-points. The sums over the Fermi surface are at 300 K, without spin–orbit coupling. The plasma frequency is Drude's, unscreened. All electrons are taken to have one mean free path λ, which isn't calculated. Correlations that make electrons heavier are left out."], "values": {"plasma_frequency_eV": 3.76, "rms_fermi_velocity_1e5_m_per_s": 6.12, "resistivity_times_mean_free_path_1e-16_ohm_m2": 22.9, "lowest_plasma_frequency_eV": 3.29, "highest_plasma_frequency_eV": 4.41, "resistivity_times_mean_free_path_along_best_axis_1e-16_ohm_m2": 18.3, "resistivity_times_mean_free_path_along_worst_axis_1e-16_ohm_m2": 26.6}, "structure": {"cell": {"a": 5.401, "b": 10.6, "c": 4.079}, "sites": [["Mg", "2a", 0, 0, 0], ["Pd", "2c", 0, 0.5, 0], ["Pd", "4g", 0.0934, 0.2385, 0], ["Pd", "4h", 0.1977, 0.8869, 0.5], ["Al", "4h", 0.1738, 0.6395, 0.5]], "relaxed_in": "r²SCAN", "starting_structure": "a calculated one from the Alexandria database"}, "ground_state": {"method": "r²SCAN", "program": "dft", "energy_above_hull_meV_per_atom": 47, "magnetic_order": "none"}, "notes_on_the_results": {"notes": ["The plasma frequency is 4.41 eV along b, 3.48 along c and 3.29 along a, with a root mean square of 3.76. On their own k-mesh, these sums have 0.21 states per eV and atom at the Fermi level.", "The resistivity times λ is 18.3 × 10⁻¹⁶ Ω m² along b, 25.7 along c and 26.6 along a, with a harmonic mean of 22.9."]}, "run_times": {"this_property": ["r²SCAN single point with band energies, 8 runs (16 atoms, 192 k-points): from 7 s (bands at 64 k-points) to 88 s (bands at 320 k-points) on 16 vCPUs, summing to 5.4 min.", "BoltzTraP2, band interpolation and Boltzmann transport, 4 runs (16 atoms, 7 bands): from 5 s (64 irreducible k-points) to 11 s (1,035 irreducible k-points) on 4 vCPUs (AMD EPYC), summing to 28 s.", "Together these used 88 vCPU-minutes."]}}